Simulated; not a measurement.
{"material": "amorphous SiO₂/largely crystalline HfO₂ with an oxide layer of 50% Al and 50% W", "family": "dipole layers between amorphous silica and largely crystalline hafnia", "design": {"dopant": "Al", "codopant": "W", "share": 50}, "added_cations_1e14_per_cm2": {"Al": 3.63, "W": 3.63}, "method": "Learned potentials made this structure. NEP89 quenched the two films, and PET-MAD relaxed them, and then, with every mass set to 25 u, melted the middle of the stack at 5000 K, held it at 3200 K for 4.5 ps, cooled it to 1400 K in 9 ps and then to 100 K, and relaxed it. r²SCAN at 500 eV (PAW, Γ point, dipole correction) then relaxed it for up to 12 steps, towards 0.12 eV/Å. Atoms tagged 0 stayed where the potentials put them, and those tagged 2 moved as one body. The undoped stacks' and crystalline oxides' values were calculated beforehand in the DFT code, with the same PAW files. A threshold shift is the vacuum step of a blank, which is the same stack with a layer of HfO₂, less this stack's.", "check_against_measurements": "This method missed its check: for six elements, differences between mean shifts were 0.32 V off, where 0.25 was allowed and predicting no change gives 0.44. That supports a large change's direction, and not its size. The other quantities are unchecked. Measured with Al alone, in other stacks: +40 mV for each 10¹⁴/cm² (Suarez-Segovia et al., IEEE Electron Device Letters), and +0.12 V for 0.56 nm of its oxide (Zheng et al., IEEE Transactions on Electron Devices, 2022). No measured shift was compared for W.", "limits": "There is no silicon channel, gate metal or fixed charge, and the layer was put at the interface by hand. The potentials have no explicit long-range electrostatics. PET-MAD's energies favour large dipoles more than r²SCAN's do, so it probably exaggerates differences between layers. The slab's free faces can set its gap. The melt's height is fixed by an assumed volume for each oxide, which the added thickness mostly repeats.", "note": "This is one small glass. Its step scatters from glass to glass by 0.6 to 1.2 V, depending on the layer, so only the mean of many is a prediction. A state's shares are as the DFT code divides it among the atoms, and another division would give other shares.", "zero_of_the_shifts": "The blank only adds HfO₂ to HfO₂, which should shift nothing, yet its vacuum step lies 0.26 ± 0.05 V from that of the stack with no layer, for an unknown cause. So the zero of these shifts is unsure by about that much, and those from the blank were mostly more negative than the measured ones.", "threshold_shift_of_all_cells_V": {"mean": 0.095, "standard_error": 0.073, "cells": 124, "mean_from_the_stack_with_no_layer": 0.362}, "r2SCAN": {"vacuum_step_hafnia_less_silica_eV": -1.53, "slab_gap_eV": 2.811, "highest_filled_state_shares": {"Si": 0.0, "O": 0.96, "Hf": 0.04, "W": 0.0, "Al": 0.0}, "lowest_empty_state_shares": {"Si": 0.0, "O": 0.37, "Hf": 0.07, "W": 0.56, "Al": 0.0}, "threshold_shift_V": -0.249, "largest_force_left_eV_per_angstrom": 0.212, "dopants": {"Al": {"effective_coordination_number": 4.56, "oxygen_bond_angstrom": 1.81, "share_of_its_oxygens_on_Si": 0.2, "share_of_its_oxygens_on_Hf": 0.53}, "W": {"effective_coordination_number": 4.14, "oxygen_bond_angstrom": 1.813, "share_of_its_oxygens_on_Si": 0.11, "share_of_its_oxygens_on_Hf": 0.56}}, "Si_O_Si_bridges": 45, "oxygens_on_one_Si": 6, "O_O_bonds": 0}, "structure_from_the_learned_potentials": {"cell_angstrom": [10.5, 10.5, 30.0], "elements": "Si O O Si O O O O O O O O O O Si O O O O Si O Si O Si O O O Si O O Si O Si Si O O O O O Si O O Si Si Si Si Si O O O O O O Si Si O O O Si Si Si Si O O O O O O Si Si O O O O O Hf O O Hf Hf O O O Hf Hf O Hf O Hf O O Hf O O O O O O O O O O Hf Hf O Hf O Hf Hf Hf O O Hf O O O O O O O O Hf O O O O O O Hf O O Hf O Hf Hf O Hf O Hf Hf Hf O O O O O W O O W O Al Al O Al O O O O W O O Al O O O O O O W", "tags": "01100000110010110111111101010010011001101110101111100110110000110000011012222112121222122211122222122121112111112111221112112121122211112221212211111111111111111111111111", "positions_angstrom": [[5.218, 5.362, 8.153], [1.251, 6.248, 11.825], [7.966, 3.834, 9.448], [4.324, 3.213, 6.264], [1.137, 1.319, 6.08], [6.629, 0.207, 6.283], [0.399, 10.289, 8.234], [4.559, 6.758, 7.594], [2.217, 4.43, 10.168], [1.222, 2.344, 14.786], [2.836, 3.386, 5.622], [2.194, 7.564, 6.81], [0.814, 8.088, 10.061], [7.838, 1.337, 8.4], [1.447, 3.161, 9.489], [9.626, 5.921, 10.214], [4.456, 1.588, 6.393], [9.088, 9.34, 9.969], [6.173, 6.835, 11.861], [9.13, 1.465, 12.5], [5.33, 5.523, 9.723], [4.449, 9.781, 9.571], [3.69, 0.148, 10.664], [5.506, 2.675, 11.624], [0.028, 6.51, 5.662], [9.682, 10.447, 12.349], [10.154, 7.907, 7.815], [0.083, 6.973, 11.015], [5.563, 3.87, 5.388], [4.366, 4.037, 7.687], [0.695, 3.399, 13.678], [4.326, 9.26, 6.442], [7.028, 4.199, 6.09], [9.344, 4.668, 9.216], [9.648, 7.809, 12.041], [3.38, 8.829, 8.806], [7.637, 2.713, 6.298], [5.527, 8.849, 10.321], [3.896, 2.641, 11.457], [1.472, 2.885, 6.359], [3.802, 5.677, 11.883], [7.406, 9.178, 12.079], [5.981, 8.452, 11.818], [0.607, 7.782, 6.492], [2.332, 5.064, 11.658], [0.201, 0.11, 6.613], [8.94, 9.201, 11.602], [6.006, 4.207, 11.835], [10.19, 2.679, 12.658], [5.896, 1.855, 12.951], [2.284, 0.94, 12.718], [1.792, 2.91, 7.95], [9.182, 0.542, 6.302], [5.333, 5.573, 11.329], [7.637, 2.252, 9.737], [9.522, 5.233, 7.711], [6.096, 2.147, 10.211], [1.708, 1.822, 10.324], [10.381, 8.952, 9.047], [7.81, 1.194, 6.798], [5.103, 0.162, 6.835], [3.623, 8.076, 7.381], [10.385, 3.489, 9.553], [8.401, 1.757, 11.094], [5.194, 0.178, 8.442], [0.514, 9.245, 5.778], [6.644, 5.122, 7.385], [0.252, 3.848, 5.886], [9.777, 5.136, 6.124], [2.885, 1.365, 11.331], [1.909, 4.056, 12.865], [8.309, 4.967, 5.402], [3.708, 4.89, 20.896], [5.485, 8.403, 22.787], [5.486, 5.684, 22.603], [1.988, 6.939, 24.184], [1.987, 5.685, 22.603], [2.217, 9.617, 14.639], [8.999, 5.32, 20.428], [5.483, 1.683, 24.176], [6.77, 9.676, 20.763], [3.733, 0.39, 24.541], [3.159, 8.604, 16.857], [7.234, 9.521, 23.073], [0.235, 4.276, 23.09], [1.982, 3.158, 22.794], [1.293, 9.598, 16.609], [7.232, 2.831, 24.61], [8.982, 1.683, 24.178], [8.985, 3.162, 22.797], [9.618, 6.053, 16.87], [3.493, 3.337, 19.462], [9.361, 4.104, 18.787], [7.234, 8.085, 24.606], [1.978, 0.435, 22.589], [8.989, 5.69, 22.609], [8.982, 0.436, 22.59], [1.987, 8.405, 22.786], [10.44, 6.829, 20.23], [0.233, 2.83, 24.612], [5.483, 0.432, 22.588], [2.45, 7.655, 19.496], [3.735, 4.273, 23.083], [2.05, 0.354, 20.296], [0.319, 4.403, 20.921], [5.706, 5.481, 20.483], [3.736, 8.087, 24.605], [1.788, 5.991, 20.555], [4.388, 0.835, 17.085], [6.964, 8.423, 19.29], [8.302, 1.472, 17.245], [3.636, 2.753, 17.556], [5.486, 6.937, 24.185], [3.688, 9.71, 21.031], [0.514, 9.647, 20.918], [5.07, 7.307, 19.882], [7.232, 0.389, 24.545], [3.738, 5.642, 24.557], [7.501, 6.541, 19.77], [5.874, 1.362, 18.621], [5.884, 4.707, 16.838], [3.736, 9.522, 23.069], [7.323, 4.358, 21.026], [6.026, 2.036, 16.06], [7.236, 5.642, 24.563], [1.08, 10.228, 18.55], [8.986, 8.408, 22.795], [1.575, 2.248, 19.671], [6.758, 2.95, 17.649], [5.485, 3.158, 22.791], [0.243, 5.643, 24.566], [1.982, 1.683, 24.177], [5.496, 8.853, 17.99], [5.148, 0.442, 20.403], [4.032, 8.767, 14.668], [8.671, 9.038, 18.683], [0.237, 9.524, 23.071], [0.23, 0.389, 24.546], [8.988, 6.94, 24.191], [10.484, 8.623, 19.194], [7.235, 4.276, 23.088], [8.399, 1.456, 14.009], [3.733, 2.831, 24.606], [0.24, 8.086, 24.605], [3.877, 1.934, 20.79], [8.186, 3.781, 16.276], [3.918, 7.837, 18.369], [0.535, 8.018, 17.398], [7.499, 9.708, 15.694], [4.54, 5.176, 15.752], [5.152, 4.192, 14.4], [2.351, 0.928, 14.43], [5.305, 2.397, 14.468], [4.043, 6.26, 17.646], [2.314, 2.778, 16.278], [1.958, 4.74, 19.031], [4.907, 10.164, 15.567], [10.145, 10.436, 15.712], [2.301, 0.913, 16.497], [9.813, 4.432, 16.431], [4.891, 8.872, 12.922], [0.724, 3.38, 17.199], [0.564, 3.564, 19.107], [3.675, 0.062, 18.839], [2.872, 4.516, 15.844], [5.492, 3.97, 19.182], [3.699, 1.987, 14.959], [10.404, 4.481, 14.666], [4.568, 6.835, 15.079], [8.486, 0.586, 15.683]]}, "structure_after_r2SCAN": {"cell_angstrom": [10.5, 10.5, 30.0], "elements": "Si O O Si O O O O O O O O O O Si O O O O Si O Si O Si O O O Si O O Si O Si Si O O O O O Si O O Si Si Si Si Si O O O O O O Si Si O O O Si Si Si Si O O O O O O Si Si O O O O O Hf O O Hf Hf O O O Hf Hf O Hf O Hf O O Hf O O O O O O O O O O Hf Hf O Hf O Hf Hf Hf O O Hf O O O O O O O O Hf O O O O O O Hf O O Hf O Hf Hf O Hf O Hf Hf Hf O O O O O W O O W O Al Al O Al O O O O W O O Al O O O O O O W", "tags": "01100000110010110111111101010010011001101110101111100110110000110000011012222112121222122211122222122121112111112111221112112121122211112221212211111111111111111111111111", "positions_angstrom": [[5.218, 5.362, 8.153], [1.284, 6.228, 11.846], [7.978, 3.831, 9.458], [4.324, 3.213, 6.264], [1.137, 1.319, 6.08], [6.629, 0.207, 6.283], [0.399, 10.289, 8.234], [4.559, 6.758, 7.594], [2.194, 4.352, 10.255], [1.474, 2.138, 14.862], [2.836, 3.386, 5.622], [2.194, 7.564, 6.81], [0.822, 8.086, 10.06], [7.838, 1.337, 8.4], [1.448, 3.122, 9.494], [9.682, 5.886, 10.214], [4.456, 1.588, 6.393], [9.08, 9.311, 9.962], [6.199, 6.767, 11.83], [9.192, 1.415, 12.536], [5.295, 5.483, 9.728], [4.493, 9.739, 9.553], [3.78, 0.099, 10.675], [5.533, 2.607, 11.607], [0.028, 6.51, 5.662], [9.711, 10.395, 12.318], [10.154, 7.907, 7.815], [0.122, 6.949, 11.015], [5.563, 3.87, 5.388], [4.366, 4.037, 7.687], [0.82, 3.234, 13.851], [4.326, 9.26, 6.442], [7.028, 4.199, 6.09], [9.365, 4.648, 9.212], [9.667, 7.769, 12.035], [3.38, 8.829, 8.806], [7.637, 2.713, 6.298], [5.577, 8.778, 10.258], [3.917, 2.582, 11.472], [1.472, 2.885, 6.359], [3.818, 5.594, 11.93], [7.418, 9.118, 12.068], [6.009, 8.38, 11.762], [0.607, 7.782, 6.492], [2.33, 5.002, 11.737], [0.201, 0.11, 6.613], [8.953, 9.154, 11.594], [6.018, 4.142, 11.829], [10.309, 2.565, 12.79], [5.986, 1.721, 12.861], [2.272, 0.844, 12.625], [1.792, 2.91, 7.95], [9.182, 0.542, 6.302], [5.333, 5.505, 11.334], [7.679, 2.243, 9.755], [9.522, 5.233, 7.711], [6.132, 2.109, 10.193], [1.75, 1.75, 10.259], [10.381, 8.952, 9.047], [7.81, 1.194, 6.798], [5.103, 0.162, 6.835], [3.623, 8.076, 7.381], [10.382, 3.44, 9.535], [8.467, 1.796, 11.134], [5.194, 0.178, 8.442], [0.514, 9.245, 5.778], [6.644, 5.122, 7.385], [0.252, 3.848, 5.886], [9.777, 5.136, 6.124], [2.922, 1.306, 11.27], [1.924, 4.04, 12.994], [8.309, 4.967, 5.402], [4.233, 4.53, 21.001], [6.022, 8.043, 22.878], [6.023, 5.324, 22.693], [2.525, 6.578, 24.275], [2.524, 5.325, 22.693], [2.435, 9.583, 14.697], [9.519, 5.032, 20.552], [6.02, 1.323, 24.267], [7.275, 9.3, 20.792], [4.27, 0.03, 24.631], [3.606, 8.728, 16.912], [7.771, 9.161, 23.164], [0.772, 3.916, 23.181], [2.519, 2.798, 22.885], [1.538, 9.578, 16.673], [7.768, 2.47, 24.701], [9.518, 1.323, 24.269], [9.521, 2.801, 22.888], [10.175, 5.853, 17.184], [4.021, 2.98, 19.537], [9.959, 3.851, 18.925], [7.77, 7.725, 24.697], [2.515, 0.074, 22.68], [9.525, 5.329, 22.7], [9.518, 0.076, 22.68], [2.523, 8.045, 22.877], [10.973, 6.497, 20.303], [0.769, 2.47, 24.702], [6.02, 0.072, 22.679], [2.894, 7.395, 19.616], [4.271, 3.913, 23.174], [2.509, 0.02, 20.419], [0.866, 4.088, 21.025], [6.221, 5.189, 20.572], [4.273, 7.726, 24.696], [2.321, 5.656, 20.649], [4.707, 0.328, 17.169], [7.448, 8.1, 19.286], [8.51, 1.328, 17.355], [4.232, 2.441, 17.585], [6.022, 6.577, 24.276], [4.204, 9.335, 21.139], [1.026, 9.26, 21.02], [5.534, 6.915, 19.697], [7.768, 0.028, 24.636], [4.275, 5.281, 24.648], [7.996, 6.274, 19.97], [6.156, 1.022, 18.662], [6.015, 4.578, 16.889], [4.272, 9.161, 23.16], [7.834, 4.044, 21.11], [6.419, 1.764, 15.926], [7.772, 5.282, 24.654], [1.398, 10.036, 18.68], [9.522, 8.047, 22.886], [2.115, 1.935, 19.78], [6.847, 2.696, 17.617], [6.022, 2.797, 22.882], [0.78, 5.282, 24.657], [2.518, 1.323, 24.268], [5.934, 8.748, 18.09], [5.632, 0.054, 20.464], [4.218, 8.634, 14.654], [9.18, 8.633, 18.702], [0.773, 9.163, 23.162], [0.767, 0.028, 24.637], [9.524, 6.58, 24.282], [11.009, 8.284, 19.234], [7.771, 3.915, 23.179], [8.494, 1.335, 14.058], [4.269, 2.471, 24.697], [0.776, 7.726, 24.696], [4.385, 1.556, 20.863], [8.418, 3.784, 16.772], [4.28, 7.767, 18.428], [1.113, 7.854, 17.399], [7.782, 9.53, 15.838], [4.767, 5.034, 15.712], [5.395, 3.974, 14.432], [2.56, 0.822, 14.284], [5.531, 2.159, 14.45], [4.228, 6.319, 17.481], [2.74, 2.531, 16.334], [2.524, 4.417, 19.122], [5.252, 9.999, 15.43], [10.346, 10.409, 15.823], [2.709, 0.752, 16.737], [10.148, 4.203, 16.808], [4.896, 8.793, 12.844], [1.168, 3.097, 17.329], [1.121, 3.254, 19.213], [4.025, -0.416, 18.981], [3.157, 4.288, 15.936], [5.974, 3.706, 19.27], [3.9, 1.807, 14.898], [10.547, 4.18, 14.97], [4.743, 6.684, 14.958], [8.643, 0.49, 15.761]]}, "run_times": ["melt and quench of 2 cells with the learned potential PET-MAD, 64 runs (170 atoms): 2,884 to 5,459 s each on 4 vCPUs (AMD EPYC).", "r²SCAN relaxation, 127 runs (170 atoms): 126 to 1,342 s each on 16 vCPUs (AMD EPYC, Intel Xeon).", "HSE06 single point, 4 runs (170 atoms): 478 to 1,537 s each on 16 vCPUs (AMD EPYC, Intel Xeon)."]}